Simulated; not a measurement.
{"formula": "ScSe2", "space_group": "C2/m", "property": "band gap", "method": {"name": "HSE06, without phonons or spin–orbit coupling, but for the values that name the coupling", "program": "dft", "known_error": "In our tests on 150 semiconductors to which it gave 1 to 4 eV, HSE06 missed the measured gap by 0.3 eV on average, and was up to about 1 eV too narrow in ionic ones."}, "notes": ["HSE06's band edges were sought on its k-mesh, at points where the ground state's bands lie at or near their edges, and where its own levels pointed to a narrower gap. So a place that symmetry doesn't fix is usually taken from those bands, and is only rough.", "Coordinates of k are in the reciprocal axes of the conventional cell."], "values": {"band_gap_eV": 1.94, "gap_type": "indirect", "valence_top_at": "zone-boundary point k = (1, 0, −0.5)", "conduction_bottom_at": "near k = (0.93, 0, 0.17)", "least_direct_gap_eV": 2.03, "least_direct_gap_at": "near k = (0.92, 0.05, 0.26)", "band_gap_with_spin_orbit_eV": 1.91}, "structure": {"cell": {"a": 9.176, "b": 4.151, "c": 7.324, "beta": 95.02}, "sites": [["Sc", "4i", 0.1823, 0, 0.2171], ["Se", "4i", 0.1299, 0, 0.8503], ["Se", "4i", 0.3815, 0, 0.548]], "relaxed_in": "r²SCAN", "starting_structure": "a calculated one from the Alexandria database"}, "ground_state": {"method": "r²SCAN", "program": "dft", "energy_above_hull_meV_per_atom": 98, "band_gap_eV": 1.38, "magnetic_order": "none"}, "notes_on_the_results": {"notes": ["At their nearest, the two edges' k-points lie 0.29 Å⁻¹ apart.", "The gap with spin–orbit coupling is HSE06's, less the 0.03 eV that the coupling takes from the gap in r²SCAN on this structure.", "The remaining notes are on the crystal's structure and ground state.", "Another structure of this formula, one from Alexandria in space group C2/m too but with its atoms arranged differently, lies 40 meV per atom below the crystal."]}, "run_times": {"this_property": ["HSE06 single point with band energies (6 atoms, 108 k-points, bands at 10 k-points): 26 s on 16 vCPUs (AMD EPYC).", "r²SCAN+SOC single point with band energies (6 atoms, 72 k-points, with a search for the band edges over many further k-points): 19 s on 16 vCPUs (AMD EPYC).", "Together these used 12 vCPU-minutes.", "Of these, the runs added for a study of the band edges with spin–orbit coupling (methods run: r²SCAN+SOC) used 5.1 vCPU-minutes.", "A calculation may also rest on runs that weren't added for it."]}}